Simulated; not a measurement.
{"title": "Selective deposition: binding and first reactions of hexyne [3-hexyne] on bare Co(0001)", "notation": "A star marks what is bound to the surface.", "series": [{"series": "Selective deposition: hexyne [3-hexyne] on each surface", "what_changes": "the surface"}, {"series": "Selective deposition: each inhibitor on bare Co(0001)", "what_changes": "the inhibitor"}], "method": {"slab": "The slab was cut from the bulk crystal, with 4 atomic layers. The lowest 2 are held at the bulk's places. For this record DFT relaxed all but the 32 held atoms of the slab's 64 (Co₆₄), in a periodic cell of 9.85 by 9.85 Å at 120° (0.84 nm²) that is 27.5 Å high.", "dft": "Plane-wave PAW DFT in our DFT code, with a cutoff of 510 eV (around which the plane waves fade out), a 3×3 mesh of k-points shifted from Γ by 0.5 and 0.5 of a step, Gaussian smearing of 0.2 eV and a dipole correction. Each gas is one molecule in a box, at the same cutoff. Structures were converged on r²SCAN+rVV10's own forces, to 0.03 eV/Å unless a doubt says otherwise, by our optimiser, in which a learned potential only chooses the next point. Each energy is then a single point with a search for lower electronic states, magnetic ones included. That search keeps the slab's magnetic order.", "search_for_poses": "Poses of the whole molecule were proposed by the learned potential PET-MAD-S 1.6.0, the learned potential PET-OMat-S 1.0.0 and another learned potential, from 320 starts and by brief heating. DFT relaxed 5 of the lowest. The bound state is the lowest that stayed whole, of those and of the reactions' own starts, and a lower one may exist.", "search_for_reactions": "The sorts of reaction were chosen by rule, from the molecule's groups and the face's sites. Each was searched with the potential PET-OMat (PET-OMat-S 1.0, learned from PBE with spin), with D3(BJ) added, from many docked starts at a few sites of each kind and from the lowest poses, by climbing from half-made bonds and by driving them. DFT followed the likeliest paths of the likeliest sorts, going by their tops and by how firmly their products are held. A product is its own path's, and a lower one may lie at another site. A saddle has a negative curvature in DFT, and was followed down on both sides. No barrier was searched for between the gas, the bound state and a path's own start. A lower path, or another reaction altogether, may exist.", "warnings": "The optimiser's points go through the program's interface for dynamics, which can warn of a trajectory's energy whenever the search jumps to an unrelated structure. A real change of electronic state at a given structure shows against its single point, and is then listed as a doubt.", "states": "All of these are r²SCAN+rVV10's, unless a key names another method. An atom's number is its place in the cell, and a bonded neighbour is any atom within about 1.3 times the sum of the covalent radii, which at a saddle can be a mere contact. Energies count from the surface before the step, with any arriving gas far away. An imaginary wavenumber is from DFT's curvature along a direction that the optimiser's model gave, so its size is a lower limit. Atoms' moments are Hirshfeld's. Where a molecule has no bound empty level, its LUMO is a state of its box. A d band's centre is taken from 10 eV below the Fermi level to 5 eV above. The dipole is the whole cell's, and is positive where its positive end is on top. Lists of vibrations hold the other atoms still, and so can give a smaller imaginary one. Positions are those of the molecule and the atoms that hold it, with the vacuum along +z."}, "known_errors": ["This method's transition states missed our check against measurements: r²SCAN+rVV10 put 18 of 19, mostly of small molecules on silicon and metals, lower against the gas than experiments do, and was off by 0.38 eV on average (76% of their mean size, or 3.7 decades in a rate at 250 °C), and rev-vdW-DF2 by 0.30 eV (59%). A second check judged r²SCAN+rVV10's mean errors by pass marks that we fixed beforehand. Its measurements are mostly of small molecules, and its desorptions mostly of weakly bound ones, near 200 K. The 55 free-energy barriers to desorption from metals were 22% off, mostly too high, which passes, but is no better than guessing one value for all (rev-vdW-DF2 was 30% off, mostly too low, and misses). Without Au and Ag r²SCAN+rVV10's error is 32%, which would miss. The 31 on bare oxides and graphite were 18% off, which passes (rev-vdW-DF2 was 29% off, and misses). The 20 prefactors of desorption were 1.5 decades off, mostly too high, which only just passes, but is no better than guessing one value for all. The 16 free-energy barriers to a first reaction on metals were 26% off, mostly too low, which misses (rev-vdW-DF2 was 26% off, mostly too low, and misses). The 14 free-energy barriers to a layer's decomposition on metals were 51% off, mostly too high, which misses, and is no better than guessing one value for all (rev-vdW-DF2 was 50% off, and misses). The worst was four times too high, in a perfect layer that left its fragments no free site, and 3 more layers gave no value. The 10 chances that a precursor reacts at a collision were 4.2 decades off, too high in 8, which misses, and is no better than guessing one value for all (rev-vdW-DF2 was 4.0 decades off, too high in 8, and misses). About half of those references are our estimates from the dose that saturates a face, whereas the calculation is for its best site. The 12 chances that H₂ or CH₄ reacts at a collision with a metal were 1.6 decades off, too high in 12, which passes (rev-vdW-DF2 was 1.0 decades off, too high in 10, and passes). The 43 full layers' densities were 27% off, which misses. On metals the outcome was right for 42 of 43 molecules that react on heating, and 18 of 27 that leave whole, which misses. Another 5 of its slowest cases hadn't ended. No rate was checked for a precursor of Mo, Ru or Hf, on a native oxide, or for any precursor on a layer.", "In r²SCAN+rVV10, 39 bound states moved by 0.02 eV on average (1% of the binding), and by 0.2 eV at most. The tops of 34 fastest reactions moved by 0.11 eV (11% of the barrier): four were lower by 0.1 to 0.5 eV, and three were higher, the worst by 0.8 and 1.2 eV. Once a slower reaction's top fell by 0.5 eV, which made it the fastest. Both searches share their potentials and their rules for sites, so they can miss the same path.", "Four cases with cobalt's spin, three of them on its oxide, were repeated in VASP as r²SCAN+rVV10 single points. Of their 14 energies, 12 agree within 0.03 eV (by 1% of their mean size, on average). The other two are 0.4 and 1.1 eV higher in VASP (32% and 24%), which kept another spin in the first, and probably another electronic state in the second. Two repeats on the metal didn't finish.", "Outside the rates, energies are electronic ones, extrapolated to no smearing, with no zero-point, thermal or entropy terms and no spin–orbit coupling. They hold for this slab and coverage, and the slab's size wasn't varied for this case.", "The face is one ideal slab, without steps, defects or impurities other than any that its description names, and it carries one such molecule in each cell.", "These are calculated steps on ideal slabs, and no forecast of whether or where a film grows, even where the methods agree. A rule that we built on such steps called 22 of 50 published cases of selective deposition rightly (44%), where always saying “no selectivity” gets 25."], "binding": {"value": {"quantity": "adsorption energy, which is negative where it binds. With its sign turned it's the barrier to desorption, if none lies in the way of adsorption", "eV": {"r²SCAN+rVV10": -3.16, "optB88-vdW": -2.82, "rev-vdW-DF2": -2.91, "RPBE": -1.28}}, "relaxed_poses_above_the_lowest_in_r²SCAN+rVV10_eV": "0.00, 0.00, 0.04, 0.05, 0.05. These are the relaxations' own energies, before any search for a lower magnetic state.", "held_by": "6 bonds between its C and the face's Co", "shortest_distances_Å": {"its C to the face's Co": 2.03}, "its_most_stretched_bond": "C–C, by 15%", "states": {"the surface alone": {"bonded_neighbours_Å": {"Co49": "9 Co at 2.39 to 2.46", "Co53": "9 Co at 2.39 to 2.46"}, "bader_charges_e": {"Co49": -0.02, "Co53": -0.02}, "moments_muB": {"cell": 114.57, "Co49": 1.8, "Co53": 1.8}, "work_function_eV": 5.11, "d_band_centres_from_the_fermi_level_eV": {"Co49": -1.72, "Co53": -1.72}, "cell's_moment_by_method_muB": {"r²SCAN+rVV10": 114.6, "rev-vdW-DF2": 106.6, "optB88-vdW": 106.2, "RPBE": 107.5}, "dipole_e_Å": 0.02}, "the free molecule": {"bonded_neighbours_Å": {"C65": "H73 1.09, H71 1.09, H72 1.09, C66 1.53", "C67": "C68 1.21, C66 1.45", "C68": "C67 1.21, C69 1.45"}, "bader_charges_e": {"C65": 0.06, "C67": -0.21, "C68": -0.21}, "homo_lumo_gap_eV": {"r²SCAN+rVV10": 5.93}}, "the bound molecule": {"bonded_neighbours_Å": {"Co49": "C67 2.04, C68 2.07, 9 Co at 2.40 to 2.62", "Co53": "C68 2.03, 9 Co at 2.42 to 2.49", "C65": "H71 1.09, H72 1.09, H73 1.10, C66 1.53", "C67": "C68 1.39, C66 1.52, Co49 2.04, Co64 2.05, Co52 2.07", "C68": "C67 1.39, C69 1.52, Co53 2.03, Co52 2.05, Co49 2.07"}, "bader_charges_e": {"Co49": 0.16, "Co53": 0.15, "C65": 0.04, "C67": -0.47, "C68": -0.46, "sum over the atoms from the gas": -0.76}, "moments_muB": {"cell": 114.31, "Co49": 1.56, "Co53": 1.72, "C65": -0.01, "C67": -0.04, "C68": -0.02}, "work_function_eV": 4.05, "dipole_e_Å": 0.51}}, "vibrations": {"method": "r²SCAN+rVV10, harmonic, with imaginary wavenumbers written as negative", "moving_atoms": "C6H10", "zero_point_energy_less_the_reactants_eV": -0.01, "wavenumbers_per_cm": [3098, 3097, 3063, 3061, 3023, 3021, 2990, 2988, 2977, 2976, 1478, 1477, 1476, 1471, 1467, 1450, 1388, 1388, 1362, 1307, 1301, 1258, 1258, 1110, 1073, 1069, 1060, 1042, 989, 921, 815, 794, 754, 615, 561, 476, 348, 267, 260, 218, 207, 180, 175, 134, 108, 82, 71, 67]}, "positions_Å": "Co49 1.20 0.78 12.08; Co52 2.49 -1.49 12.09; Co53 3.66 0.69 12.06; Co64 0.00 -1.42 12.04; C65 -0.40 0.13 15.28; C66 0.45 -1.03 14.76; C67 1.23 -0.68 13.51; C68 2.45 -0.03 13.52; C69 3.21 0.31 14.79; C70 4.05 -0.86 15.30; H71 0.20 1.04 15.40; H72 -0.86 -0.12 16.23; H73 -1.20 0.37 14.57; H74 -0.20 -1.90 14.58; H75 1.16 -1.35 15.53; H76 3.86 1.18 14.63; H77 2.49 0.62 15.55; H78 3.46 -1.76 15.42; H79 4.51 -0.61 16.26; H80 4.86 -1.09 14.59"}, "reactions": [{"sort": "scission of one of its C–H bonds", "equation": "hexyne → C₆H₉* + H*, by C–H scission", "reacting_bonds": {"where_the_path's_search_began": "at a C bonded to two C and two H, over one Co atom", "bonds_to_break": ["C69–H76"], "pairs_that_the_search_drew_together": ["H76–Co53", "C69–Co53"]}, "outcome": "One saddle was found on the path. The product has a lower form, which a learned potential found and DFT relaxed, and the way to it wasn't calculated. The reaction energy is that form's.", "values": [{"quantity": "barrier, from the bound molecule to the highest saddle", "eV": {"r²SCAN+rVV10": 0.64, "optB88-vdW": 0.62, "rev-vdW-DF2": 0.52, "RPBE": 0.64}, "agreement": "The slab's 3 methods with dispersion span 0.12 eV, or 19% of r²SCAN+rVV10's value."}, {"quantity": "energy of the highest saddle, from the reactants apart", "eV": {"r²SCAN+rVV10": -2.52, "optB88-vdW": -2.2, "rev-vdW-DF2": -2.39, "RPBE": -0.64}}, {"quantity": "reaction energy with all the products on the surface, from the reactants apart", "eV": {"r²SCAN+rVV10": -2.97, "optB88-vdW": -2.61, "rev-vdW-DF2": -2.77, "RPBE": -1.0}}], "states": [{"state": "the path's start", "is": "a minimum", "energy_eV": -3.16, "lengths_Å": {"C69–H76": 1.09, "H76–Co53": 2.62, "C69–Co53": 2.8}, "bonded_neighbours_Å": {"Co53": "C68 2.03, 9 Co at 2.42 to 2.49", "C69": "H76 1.09, H77 1.10, C68 1.52, C70 1.53", "H76": "C69 1.09"}, "bader_charges_e": {"Co53": 0.15, "C69": 0.07, "H76": 0.0, "sum over the atoms from the gas": -0.76}, "moments_muB": {"cell": 114.31, "Co53": 1.72, "C69": -0.01, "H76": 0.0}, "work_function_eV": 4.05, "dipole_e_Å": 0.52, "other_bonds_since_the_reactants": "Co49–C67, Co49–C68, Co52–C67, Co52–C68, Co53–C68 and Co64–C67 formed"}, {"state": "the saddle", "is": "a saddle", "energy_eV": -2.52, "lengths_Å": {"C69–H76": 1.59, "H76–Co53": 1.58, "C69–Co53": 2.12}, "imaginary_wavenumber_per_cm": 973, "bonded_neighbours_Å": {"Co53": "H76 1.58, C68 1.95, C69 2.12, 9 Co at 2.47 to 2.52", "C69": "H77 1.09, C68 1.44, C70 1.51, Co53 2.12", "H76": "Co53 1.58"}, "bader_charges_e": {"Co53": 0.15, "C69": -0.05, "H76": -0.14, "sum over the atoms from the gas": -0.87}, "moments_muB": {"cell": 114.09, "Co53": 1.28, "C69": -0.04, "H76": -0.01}, "work_function_eV": 3.89, "dipole_e_Å": 0.59, "other_bonds_since_the_reactants": "Co49–C67, Co49–C68, Co52–C67, Co52–C68, Co53–C68 and Co64–C67 formed"}, {"state": "the path's end", "is": "a minimum", "energy_eV": -2.83, "lengths_Å": {"C69–H76": 2.35, "H76–Co53": 1.68, "C69–Co53": 2.09}, "bonded_neighbours_Å": {"Co53": "H76 1.68, C68 1.98, C69 2.09, 9 Co at 2.49 to 2.61", "C69": "H77 1.09, C68 1.41, C70 1.50, Co53 2.09", "H76": "Co53 1.68, Co58 1.73, Co57 1.74"}, "bader_charges_e": {"Co53": 0.25, "C69": -0.06, "H76": -0.33, "sum over the atoms from the gas": -1.08}, "moments_muB": {"cell": 114.18, "Co53": 1.39, "C69": -0.08, "H76": -0.01}, "work_function_eV": 4.0, "dipole_e_Å": 0.54, "other_bonds_since_the_reactants": "Co49–C67, Co49–C68, Co52–C67, Co52–C68, Co53–C68, Co57–H76, Co58–H76 and Co64–C67 formed"}, {"state": "the settled product", "bonded_neighbours_Å": {"Co53": "C68 1.98, C69 2.09, 9 Co at 2.45 to 2.53", "C69": "H77 1.09, C68 1.41, C70 1.51, Co53 2.09", "H76": "Co59 1.72, Co54 1.76, Co58 1.77"}, "bader_charges_e": {"Co53": 0.15, "C69": -0.07, "H76": -0.37}, "moments_muB": {"cell": 114.14, "Co53": 1.46, "C69": -0.08, "H76": 0.0}, "work_function_eV": 4.04, "dipole_e_Å": 0.52}], "vibrations_at_its_top": {"method": "r²SCAN+rVV10, harmonic, with imaginary wavenumbers written as negative", "moving_atoms": "C6H10Co", "zero_point_energy_less_the_reactants_eV": -0.18, "wavenumbers_per_cm": [3094, 3086, 3075, 3071, 3053, 3022, 3002, 2988, 2987, 1688, 1484, 1478, 1475, 1468, 1459, 1450, 1388, 1386, 1319, 1307, 1257, 1127, 1088, 1075, 1064, 1058, 1011, 980, 917, 802, 768, 687, 588, 534, 457, 408, 355, 270, 255, 244, 217, 199, 189, 183, 163, 130, 110, 85, 74, 45, -981]}, "positions_Å": {"the saddle": "Co49 1.18 0.78 12.05; Co52 2.49 -1.50 12.05; Co53 3.70 0.71 12.16; Co64 0.00 -1.42 12.06; C65 0.05 0.17 15.54; C66 0.56 -1.07 14.81; C67 1.24 -0.70 13.51; C68 2.42 0.01 13.45; C69 3.47 0.59 14.26; C70 4.34 -0.31 15.11; H71 0.86 0.86 15.77; H72 -0.44 -0.11 16.48; H73 -0.68 0.71 14.92; H74 -0.27 -1.75 14.63; H75 1.28 -1.61 15.43; H76 4.59 1.26 13.34; H77 3.22 1.54 14.73; H78 3.80 -0.56 16.03; H79 5.28 0.17 15.38; H80 4.57 -1.24 14.59", "the settled product": "Co49 1.18 0.79 12.05; Co52 2.48 -1.49 12.05; Co53 3.70 0.68 12.12; Co54 2.44 2.88 12.01; Co58 4.92 2.85 12.03; Co59 3.70 4.99 12.01; Co64 0.00 -1.42 12.05; C65 0.00 0.22 15.48; C66 0.53 -1.03 14.78; C67 1.25 -0.68 13.49; C68 2.43 0.03 13.48; C69 3.53 0.55 14.20; C70 4.47 -0.32 14.98; H71 -0.71 0.74 14.84; H72 0.81 0.91 15.71; H73 -0.50 -0.04 16.41; H74 -0.30 -1.72 14.58; H75 1.23 -1.57 15.42; H76 3.67 3.61 13.04; H77 3.42 1.57 14.58; H78 5.47 0.10 15.02; H79 4.55 -1.32 14.54; H80 4.11 -0.44 16.01"}}], "rates": {"about": "Rates are by transition-state theory, from each named method's energies on r²SCAN+rVV10's structures, with a value for each temperature. The spread is the range of the methods' logarithms. rev-vdW-DF2 and optB88-vdW are close kin, so their agreement shows little. Gases are ideal, with their translation, rigid rotation, symmetry number and spin. Calculated vibrations are r²SCAN+rVV10's harmonic ones, of the whole molecule and of the surface's light atoms that it engages. A small imaginary one counts as real, and any under 50 cm⁻¹ is raised to that. Every site is taken to cover 0.2 nm², to match the calculated one, to ignore its neighbours and to trap each molecule that strikes it while it's empty. Desorption follows from that by detailed balance. “At once” marks a constant over kT/h, about 10¹³ s⁻¹, where this theory fails and no spread is given. A reaction's rate is how fast an unreacted site is converted for good, if that were its only reaction. A product can fall back until its by-product leaves, or until a further step uses it up, which is assumed to take a second. Only the time that a site spends unreacted is counted, so a rate can exceed that step's. An H atom that splits off an arriving molecule on a metal is assumed not to return. The rate includes the wait for a molecule, so it can't exceed the collisions, and methods that all reach that limit may still differ on the barrier. Tunnelling, other conformers and a weakly bound molecule's free gliding are left out, so the spread isn't the whole error. These are single steps on an ideal face, and not rates of growth.", "celsius": [150, 250, 350, 450], "gas_pressure_Pa": 10, "log10_collisions_with_a_site_per_second": [4.5, 4.4, 4.4, 4.3], "the_whole_molecule": {"vibrations": "calculated", "entropy_of_adsorption_J_per_mol_K_at_250_C_and_1_bar": -204, "desorption": {"log10_prefactor_per_second_at_250_C": 18.8, "arrhenius_activation_energy_eV_at_250_C": {"r²SCAN+rVV10": 3.12, "rev-vdW-DF2": 2.87, "optB88-vdW": 2.78}, "log10_rate_constant_per_second": {"r²SCAN+rVV10": [-18.4, -11.2, -6.4, -3.0], "rev-vdW-DF2": [-15.4, -8.9, -4.4, -1.3], "optB88-vdW": [-14.3, -8.0, -3.7, -0.6], "spread": [4.1, 3.2, 2.7, 2.4]}}, "log10_share_of_sites_taken_if_it_did_not_react": {"r²SCAN+rVV10": [0.0, 0.0, 0.0, 0.0], "rev-vdW-DF2": [0.0, 0.0, 0.0, 0.0], "optB88-vdW": [0.0, 0.0, 0.0, 0.0], "spread": [0.0, 0.0, 0.0, 0.0]}}, "reactions": [{"equation": "hexyne → C₆H₉* + H*, by C–H scission", "note": "By r²SCAN+rVV10 at 150 °C its H could return within a second, so its rate holds only if that H is carried off.", "vibrations": "calculated", "over_its_transition_state_from_the_bound_molecule": {"log10_prefactor_per_second_at_250_C": 13.4, "arrhenius_activation_energy_eV_at_250_C": {"r²SCAN+rVV10": 0.51, "rev-vdW-DF2": 0.39, "optB88-vdW": 0.49}, "log10_rate_constant_per_second": {"r²SCAN+rVV10": [7.3, 8.5, 9.3, 9.8], "rev-vdW-DF2": [8.7, 9.6, 10.2, 10.7], "optB88-vdW": [7.6, 8.7, 9.4, 10.0], "spread": [1.4, 1.1, 0.9, 0.9]}}, "log10_reverse_rate_constant_per_second": {"r²SCAN+rVV10": [7.7, 8.7, 9.4, 10.0], "rev-vdW-DF2": [8.5, 9.4, 10.0, 10.5], "optB88-vdW": [8.2, 9.1, 9.8, 10.3], "spread": [0.8, 0.7, 0.6, 0.5]}, "log10_chance_that_a_colliding_molecule_reacts_before_it_leaves": {"r²SCAN+rVV10": [0.0, 0.0, 0.0, 0.0], "rev-vdW-DF2": [0.0, 0.0, 0.0, 0.0], "optB88-vdW": [0.0, 0.0, 0.0, 0.0], "spread": [0.0, 0.0, 0.0, 0.0]}, "log10_rate_per_site_per_second": {"r²SCAN+rVV10": [4.5, 4.4, 4.4, 4.3], "rev-vdW-DF2": [4.5, 4.4, 4.4, 4.3], "optB88-vdW": [4.5, 4.4, 4.4, 4.3], "spread": [0.0, 0.0, 0.0, 0.0]}}]}, "run_times": ["placing of the adsorbate's starts, by geometry alone: 7 s on 4 vCPUs (AMD EPYC).", "relaxations with a learned potential, and not DFT, 2 runs (80 atoms): 4 to 31 s each on one shared H100.", "anneals by molecular dynamics, and relaxations with a learned potential, and not DFT, 2 runs (80 atoms): 43 to 49 s each on one shared H100.", "search for poses with the learned potential PET-MAD-S 1.6.0 and D3 (80 atoms): 1,129 s on 16 vCPUs (AMD EPYC).", "search for poses with the learned potential PET-OMat-S 1.0.0 and D3 (80 atoms): 516 s on 16 vCPUs (AMD EPYC).", "r²SCAN+rVV10 relaxation in our DFT code, with the learned potential PET-OMat choosing the steps, 7 runs (64 to 80 atoms): 362 to 996 s each on 16 vCPUs (AMD EPYC).", "r²SCAN+rVV10 single point in our DFT code, with a search for lower electronic states, 6 runs (64 to 80 atoms): 277 to 525 s each on 16 vCPUs (AMD EPYC).", "r²SCAN+rVV10 relaxation of a molecule in our DFT code, with the learned potential PET-MAD choosing the steps (16 atoms): 26 s on 8 vCPUs (AMD EPYC).", "r²SCAN+rVV10 single point of a molecule in our DFT code, with a search for lower electronic states (16 atoms): 24 s on 8 vCPUs (AMD EPYC).", "search for the step's paths with the learned potential PET-OMat and D3(BJ) (80 atoms): 1,526 s on 16 vCPUs (AMD EPYC).", "r²SCAN+rVV10 search for saddles and their ends in our DFT code, with the learned potential PET-OMat choosing the steps (80 atoms): 7,508 s on 16 vCPUs (Intel Xeon).", "rev-vdW-DF2 single point in our DFT code, with a search for lower electronic states, 3 runs (64 to 80 atoms): 133 to 514 s each on 16 vCPUs (AMD EPYC, Intel Xeon).", "optB88-vdW single point in our DFT code, with a search for lower electronic states, 3 runs (64 to 80 atoms): 136 to 542 s each on 16 vCPUs (AMD EPYC, Intel Xeon).", "RPBE single point in our DFT code, with a search for lower electronic states, 3 runs (64 to 80 atoms): 131 to 435 s each on 16 vCPUs (AMD EPYC, Intel Xeon).", "rev-vdW-DF2 single point of a molecule in our DFT code, with a search for lower electronic states (16 atoms): 23 s on 8 vCPUs (AMD EPYC).", "optB88-vdW single point of a molecule in our DFT code, with a search for lower electronic states (16 atoms): 21 s on 8 vCPUs (AMD EPYC).", "RPBE single point of a molecule in our DFT code, with a search for lower electronic states (16 atoms): 11 s on 8 vCPUs (AMD EPYC).", "rev-vdW-DF2 single points on 3 structures in our DFT code, with a search for lower electronic states (80 atoms): 809 s on 16 vCPUs (AMD EPYC).", "optB88-vdW single points on 3 structures in our DFT code, with a search for lower electronic states (80 atoms): 471 s on 16 vCPUs (AMD EPYC).", "RPBE single points on 3 structures in our DFT code, with a search for lower electronic states (80 atoms): 782 s on 16 vCPUs (AMD EPYC).", "r²SCAN+rVV10 force constants by finite differences in our DFT code, 7 runs (64 to 80 atoms): 1,764 to 10,982 s each on 16 vCPUs (AMD EPYC, Intel Xeon).", "r²SCAN+rVV10 force constants by finite differences in our DFT code (16 atoms): 395 s on 8 vCPUs (AMD EPYC)."]}